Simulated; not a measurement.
{"formula": "YOF", "space_group": "P4/nmm", "property": "point defect", "of": {"defect": "C on O's site"}, "method": {"name": "r²SCAN supercell at one k-point, searched from several starting structures in PBEsol, relaxed in VASP, given its energies by single points in our DFT code, corrected for its size, and set against HSE06's band edges", "program": "VASP 6.6.1 for the supercells' structures, with our DFT code for their energies, our DFT code for the band edges and the permittivity, and pydefect 0.10.1 for the correction", "known_error": "Twenty-four acceptors' levels were 0.26 eV from measured ones on average, and mostly too deep; formation energies were 0.5 eV off for Schottky and Frenkel pairs, nearly all in halides, and a like calculation of neutral oxygen vacancies was 0.8 eV off. All those tests but the oxygen vacancies' had VASP's energies for the supercells, and not our DFT code's. The cells weren't relaxed again in our DFT code, which would usually change the energies only slightly. A capture's relaxation and emission peak are more sensitive to that."}, "notes": ["Charges from +4 to −2 were calculated, in a supercell of 60 atoms whose images lie 10.2 Å apart. There, at one mean-value k-point, away from Γ, VASP relaxed 21 defect structures with PBEsol, and then, with r²SCAN, the best at each charge that the defect held. A relaxation stops, often at its first step in the second functional, once it is predicted to gain under 4 meV more in the first or 8 meV in the second, and that gain is counted. One that runs out of steps may have up to 50 meV left. The size correction (after Kumagai and Oba) uses a static permittivity of 9.2 to 15.8 by axis.", "The remaining notes are on the crystal's structure and ground state.", "A real form can lie above another if it is made at high pressure or temperature. DFT can also misrank two forms, as r²SCAN puts rutile above anatase, and hcp Co above bcc.", "The gap in r²SCAN is typically 20 to 30% too narrow, by our tests."], "caution": "Some of these results are doubtful; see the notes after them.", "values": {"host_band_gap_eV": 6.64, "stable_charges": null, "transition_levels": [{"charges": "+4/+2", "above_valence_band_eV": 2.79, "below_conduction_band_eV": 3.84}, {"charges": "+2/+1", "above_valence_band_eV": 3.12, "below_conduction_band_eV": 3.52}, {"charges": "+1/0", "above_valence_band_eV": null, "below_conduction_band_eV": null}, {"charges": "0/-1", "above_valence_band_eV": null, "below_conduction_band_eV": null}, {"charges": "-1/-2", "above_valence_band_eV": 3.97, "below_conduction_band_eV": 2.67}], "formation_energy_with_fermi_level_at_valence_band_top_eV": {"+4": -8.18, "+3": -5.17, "+2": -2.59, "+1": null, "0": null, "-1": 7.58, "-2": 11.55}, "formation_energy_with_fermi_level_in_mid_gap_eV": null, "growth_for_these_energies": {"favours_the_defect": "most", "chemical_potentials_from_elements_at_0_K_eV": {"C": -0.19, "O": -5.91}, "in_equilibrium_with": ["solid Y₄C₇ from the Materials Project", "solid Y₂CF₂ (structure by analogy)", "solid Y₃O₂F₅ (structure by analogy)"]}, "unpaired_electrons": {"+4": 0, "+2": 2, "+1": null, "0": 0, "-1": 1, "-2": 0}}, "structure": {"origin_choice": 2, "cell": {"a": 3.833, "c": 5.45}, "sites": [["Y", "2c", 0.25, 0.25, 0.2113], ["O", "2a", 0.75, 0.25, 0], ["F", "2b", 0.75, 0.25, 0.5]], "relaxed_in": "r²SCAN", "starting_structure": "a calculated one from the Materials Project"}, "ground_state": {"method": "r²SCAN", "program": "our DFT code", "energy_above_hull_meV_per_atom": 17, "magnetic_order": "none"}, "notes_on_the_results": {"notes": ["Aligned by the mean electrostatic potential, HSE06's valence-band top lies 0.73 eV below r²SCAN's, and its conduction-band bottom 0.34 eV above r²SCAN's, whose gap is 5.57 eV with the supercell's settings. Unless it is said below, a deep level stays put while those edges move, so its depth changes by that edge's shift.", "The formation energies and levels are from single points in our DFT code with r²SCAN, at the same k-point, on the structures that VASP relaxed: the perfect cell's and the defect's at charges of +4, +3, +2, +1, 0, −1 and −2. The elements' energies are our DFT code's too, as the chemical potentials are. The structures, the spins, the orbitals that decide which states count and the relaxation that follows a capture are VASP's. So are r²SCAN's own gap and band edges above, and the energy by which the perfect crystal traps a carrier, which therefore compares only roughly with the energies here.", "The level (+4/+2) takes more than one electron at once (negative U), and there the charge +3 lies 0.21 eV higher.", "At a charge of −2, it has 4 Y at 2.17 Å, 4 O at 2.82 Å and 2 F at 2.85 Å, where O had 4 Y at 2.24 Å, 4 O at 2.71 Å and 2 F at 2.73 Å. At a charge of −1, with one unpaired electron and 48% of the atoms' spin on one C, it has 4 Y at 2.24 Å, 4 O at 2.71 to 2.82 Å and 2 F at 2.85 Å, where O had 4 Y at 2.24 Å, 4 O at 2.71 Å and 2 F at 2.73 Å. At a charge of +1, with one unpaired electron and 64% of the atoms' spin on one C and one O, it has 3 O at 1.44 to 2.83 Å, 2 Y at 2.31 Å and 2 F at 2.84 Å, where O had 4 Y at 2.24 Å, 4 O at 2.71 Å and 2 F at 2.73 Å, and lies 0.4 Å off the site, and one O atom has moved 0.9 Å towards the defect's site. At a charge of +2, with two unpaired electrons and 50% of the atoms' spin on one C, it has 3 O at 1.34 to 2.76 Å, 2 Y at 2.42 Å and 2 F at 2.78 Å, where O had 4 Y at 2.24 Å, 4 O at 2.71 Å and 2 F at 2.73 Å, and lies 0.4 Å off the site, and one O atom has moved 1.0 Å towards the defect's site. At a charge of +4, it has 2 O at 1.32 Å and 1 F at 2.70 Å, where O had 4 Y at 2.24 Å, 4 O at 2.71 Å and 2 F at 2.73 Å, and lies 0.9 Å off the site, and 2 O atoms have moved 0.9 to 1.0 Å towards the defect's site.", "The closed shell at a charge of 0 came out unstable beside a stable open one, from whose structure it wasn't started. So a lower form or spin of it may have been missed, and its energy and levels aren't settled. That charge may be the lowest in mid-gap, so the energy there isn't settled.", "These numbers aren't settled, and are only for information. With the Fermi level at the valence-band top, the formation energy came out at 4.55 eV at a charge of 0.", "F₂ and O₂ are taken as no richer than at 1000 K and 1 bar, and all else is at 0 K. With the Fermi level near enough to the valence-band top, or less than 0.86 eV below the conduction-band bottom, its energy is below zero, so it would form until it had pushed the Fermi level back.", "The size correction reaches 2.3 eV, so the energy at a charge of +4 is less sure. Its structure at a charge of 0 isn't described here, and may differ by bonds that are broken or made. No charge more positive than +4 was calculated, though it may reach one, so a level may be missing, and the formation energy too high. Each charge's spin was chosen in PBEsol, at a k-point that splits degenerate levels, so a higher one may be the true one. Only the nearest neighbours are listed, so longer bonds may be left out. HSE06 often makes so wide a gap too narrow, by a few tenths of an eV or, in the widest, by over 2 eV, so levels may lie further from one edge or both than is given, and one just inside the true gap may be missed. The edges' error also passes into the formation energies of charged states, and of those with a shallow or localised carrier.", "With two or more holes, this defect may have a lower structure than the search found, since the atoms around it can then bond or move in more ways than were tried. So the values that this is likeliest to change aren't given, and the others are for the structures that were found.", "The remaining notes are on the crystal's structure and ground state.", "The crystal lies 17 meV per atom above another structure of this formula, a measured one (COD 2106385) in space group R-3m."]}, "run_times": {"this_property": ["Our DFT code, r²SCAN single point, 9 runs: from 4 s (6 atoms, 108 k-points) to 37 s (60 atoms, 1 k-point, spin-polarised, charged cell) on 4 vCPUs, summing to 3.1 min.", "Our DFT code, HSE06 single point with band energies (6 atoms, 64 k-points, bands at 4 k-points): 15 s on 16 vCPUs (AMD EPYC).", "Our DFT code, r²SCAN single point with band energies (6 atoms, 216 k-points, bands at 4 k-points): 5 s on 4 vCPUs (AMD EPYC).", "Our DFT code, r²SCAN DFPT Γ-point phonons, permittivity and Born charges with their ground state (6 atoms, 108 k-points, 108-point k-mesh for the density and further k-points of its own for the field's response): 17 s on 4 vCPUs (AMD EPYC).", "pydefect, finite-size charge corrections, 25 runs: 2 to 4 s each on 4 vCPUs, summing to 54 s.", "Its runs, timed or not, include those on the perfect crystal, and any on an element, but not those behind its hull of competing phases."]}}